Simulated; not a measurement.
{"step": "CH3CH2CH2CH2* → CH3CH2CHCH2* + H*", "face": "Rh(211)", "about": "Part of a network of reactions for the thermal atomic layer deposition of Rh on itself. The slab was cut from the crystal at rev-vdW-DF2's lattice (a = 3.811 Å), and is 8.4 Å thick, with its lowest 50% of atoms held. It has (111) terraces three atoms wide, between (100) steps. In rev-vdW-DF2's tests of this slab with Cl, CO and an adatom, a finer k-mesh than the energies' moved an energy of adsorption by up to 0.02 eV (1.3%), a wider cell (where the site was the same) by 0.006 eV (0.4%), and more held layers by 0.03 eV (1.7%), where the percentages are of those energies' mean size. The clean slab has no moment in rev-vdW-DF2, but r²SCAN+rVV10 has a magnetic state that is 2 meV an atom lower, which isn't used.", "method": "Plane-wave PAW DFT in our DFT code. rev-vdW-DF2 made the structures and vibrations, from starts that learned potentials proposed, and r²SCAN+rVV10, optB88-vdW and RPBE are single points on those structures. optB88-vdW is close kin to rev-vdW-DF2, so their agreement shows little, and RPBE has no dispersion, so it binds large fragments too weakly. A star marks what is adsorbed. Each fragment is alone in its cell on a clean face, where a film that grows is crowded and rough. Energies are electronic, with no zero-point energy unless they say so. The slab is Rh72, with its lowest 36 atoms held, in a cell of 1.07 nm² by 27.5 Å, with a dipole correction. Its k-mesh is 2×2 shifted for structures and 3×3 for energies, which are extrapolated from a Gaussian smearing of 0.2 eV. Each energy had a search for lower electronic states. rev-vdW-DF2's also tested for a magnet, and the other methods have spin only where it found one. Wavenumbers are with the slab held still, so by the reduced mass the stretch of a bond to one of its atoms is too low, by up to about half where that atom is much the lighter. Reactants and products are each at their lowest found, and apart, from runs that aren't among those timed here. Atoms count as bonded within 1.22 times the sum of their covalent radii plus 0.1 Å, and hollows of different stacking aren't told apart.", "search": "The learned potential PET-MAD began 18 scans and 40 guesses with the bonds half made, and refined the lowest, which it also tried at 24 other places. Another learned potential climbed from 32 copies of the lowest tops. DFT tried 4 of the lowest paths, and a lower one may exist. Moves between sites and conformers are taken to be faster than the step. One calculator jumped between all these structures, which is the likely cause of any warning on its trajectory's energy.", "known_errors": ["Against 15 barriers of small molecules on Ru, Rh, Ir and NiAl, derived from measurements (three are those of functionals that match molecular beams, one of them RPBE), the mean absolute error was 0.41 eV (46% of the mean size) in rev-vdW-DF2, 0.50 (55%) in r²SCAN+rVV10, 0.35 (39%) in optB88-vdW and 0.16 (18%) in RPBE. On average rev-vdW-DF2 put the 7 from the gas 0.56 eV (77%) too low, the 5 splittings on the surface 0.29 eV (31%) too low and the 3 recombinations 0.28 eV (22%) too high. In rev-vdW-DF2, 29 differences between them of over 0.2 eV (0.87 on average) were 58% off, and 86% had the right sign. So rev-vdW-DF2 missed our pass mark (0.2 eV and 25%, with differences under 50% off and 85% right in sign). RPBE met it. Trends between faces are barely tested. No measured case had a halogen, a precursor or a large ligand, or was on Mo or a silicide.", "A random 162 steps were searched again on PET-MAD alone, about three times as hard and from another seed. In rev-vdW-DF2 its top was over 0.1 eV lower (about 14% of a typical barrier) in 24, and that much higher in 11. Only 10 of the lower ones were converged saddles that lead to the products, and those were at most 0.5 eV lower.", "As a test of the program alone, VASP made r²SCAN+rVV10 single points on the same structures for 1099 steps of smaller fragments without spin. Its barriers differed from our DFT code's by a mean 0.004 eV (0.6% of their mean size), and by at most 0.03."], "outcome": "The top is a saddle that was converged on DFT's forces, with a negative curvature along its mode. DFT relaxations from its two sides gave the structures before and after it. Those could stop at 0.05 eV/Å, so either may be a shelf and no true minimum.", "top_above_the_reactants_eV": {"rev-vdW-DF2": 0.07, "r²SCAN+rVV10": 0.04, "optB88-vdW": 0.14, "RPBE": 0.2, "range": "0.16 eV, 142% of their mean size (0.10 eV without RPBE)"}, "reaction_energy_eV": {"rev-vdW-DF2": -0.52, "r²SCAN+rVV10": -0.63, "optB88-vdW": -0.43, "RPBE": -0.34, "range": "0.29 eV, 60% of their mean size (0.20 eV without RPBE)", "signs": "agree"}, "rates": {"about": "By transition-state theory, at kT/h over the highest in free energy of the top and the two sides, with no tunnelling, diffusion or count of equivalent paths. Where two fragments meet, a constant is per site, and is to be multiplied by both coverages. The adsorbate's atoms vibrate harmonically on a rigid slab, with imaginary modes and those under 50 cm⁻¹ raised to that, which understates the entropy of what is loosely bound.", "°C": [200, 300, 400], "forward": {"rev-vdW-DF2_zero_point_change_to_the_top_eV": -0.11, "rev-vdW-DF2_prefactor_over_the_top_at_300_°C_per_s": "3.2e+12", "log10_rate_constant_per_s": {"rev-vdW-DF2": [12.9, 12.8, 12.8], "r²SCAN+rVV10": [13.0, 13.1, 13.1], "optB88-vdW": [12.1, 12.2, 12.3], "RPBE": [11.5, 11.7, 11.9], "range": [1.5, 1.4, 1.2], "range_without_RPBE": [0.9, 0.9, 0.8]}}, "backward": {"rev-vdW-DF2_zero_point_change_to_the_top_eV": 0.02, "rev-vdW-DF2_prefactor_over_the_top_at_300_°C_per_s": "8.3e+12", "log10_rate_constant_per_s": {"rev-vdW-DF2": [6.5, 7.6, 8.4], "r²SCAN+rVV10": [5.4, 6.9, 7.8], "optB88-vdW": [6.6, 7.7, 8.5], "RPBE": [7.0, 8.1, 8.8], "range": [1.6, 1.2, 1.0], "range_without_RPBE": [1.2, 0.8, 0.7]}}}, "in_rev-vdW-DF2": {"apart": {"CH3CH2CH2CH2*": "C to 2 Rh; H to 1 Rh", "CH3CH2CHCH2*": "C to 2 Rh; C to 1 Rh; H to 1 Rh", "H*": "H to 2 Rh"}, "along_the_path": {"before": {"eV_against_the_top_on_the_structures_mesh": -0.03, "parting_C4–H6_Å": 1.2, "bonded": "C to 2 Rh; C to 1 Rh; H to 1 Rh"}, "top": {"eV_against_the_top_on_the_structures_mesh": 0.0, "parting_C4–H6_Å": 1.41, "bonded": "C to 2 Rh; C to 1 Rh; H to 1 Rh"}, "after": {"eV_against_the_top_on_the_structures_mesh": -0.41, "parting_C4–H6_Å": 2.36, "bonded": "C to 2 Rh; H to 1 Rh; C to 1 Rh; H to 2 Rh"}}, "at_the_top": {"bonds_to_the_slab_Å": {"C1–Rh(s)": [2.14, 2.38], "C4–Rh(s)": [2.24], "H6–Rh(s)": [1.72]}, "own_bonds_Å": {"C1–C4": 1.47, "C4–C7": 1.52, "C7–C10": 1.52}, "bader_charge_e": -0.07, "bader_charges_e": {"C1": -0.19, "C4": -0.05, "C7": 0.06, "C10": 0.01}, "work_function_eV": {"clean": 5.15, "with_it": 4.42}, "d_band_centre_of_the_bonded_atoms_when_clean_eV": -1.59, "largest_move_of_a_slab_atom_Å": 0.1, "wavenumbers_cm-1": "595i 22 64 102 128 158 237 295 363 430 503 624 689 779 835 976 987 1020 1048 1113 1128 1168 1242 1272 1337 1352 1361 1410 1436 1439 1635 2684 2899 2912 2933 2969 2976 3007 3044", "structure_Å": "C1 0.00 0.00 1.86; H2 1.11 -0.14 1.99; H3 -0.58 -0.85 2.24; C4 -0.47 1.34 2.24; H5 -1.29 1.31 2.98; H6 -1.33 1.96 1.32; C7 0.56 2.42 2.54; H8 1.06 2.13 3.48; H9 1.34 2.40 1.75; C10 -0.02 3.82 2.66; H11 -0.81 3.87 3.43; H12 0.76 4.55 2.93; H13 -0.46 4.15 1.70; Rh(s) -0.85 0.85 0.09; Rh(s) 1.25 -0.88 0.03"}}, "run_times": ["a search for a fragment's poses with the learned potential PET-MAD (85 atoms): 890 s on 16 vCPUs (Intel Xeon).", "a search for a step's saddles with the learned potential PET-MAD (85 atoms): 837 s on 16 vCPUs (Intel Xeon).", "rev-vdW-DF2 search for a saddle and its ends in our DFT code, with the learned potential PET-MAD choosing the steps, 2 runs (85 atoms): 628 to 1,324 s each on 16 vCPUs (AMD EPYC).", "rev-vdW-DF2 relaxation of a slab in our DFT code (72 atoms): 34 s on 16 vCPUs (AMD EPYC).", "rev-vdW-DF2 single point on a slab in our DFT code, with a search for lower electronic states, 3 runs (72 to 85 atoms): 21 to 554 s each on 16 vCPUs (AMD EPYC).", "r²SCAN+rVV10 single point on a slab in our DFT code, with a search for lower electronic states, 2 runs (72 to 85 atoms): 139 to 640 s each on 16 vCPUs (AMD EPYC).", "optB88-vdW single point on a slab in our DFT code, with a search for lower electronic states, 2 runs (72 to 85 atoms): 38 to 92 s each on 16 vCPUs (AMD EPYC, Intel Xeon).", "RPBE single point on a slab in our DFT code, with a search for lower electronic states, 2 runs (72 to 85 atoms): 29 to 70 s each on 16 vCPUs (AMD EPYC, Intel Xeon).", "searches for saddles and their ends with a learned potential, and not DFT (85 atoms): 20 s on one shared H100.", "rev-vdW-DF2 force constants of an adsorbate by finite differences in our DFT code, 3 runs (85 atoms): 410 to 678 s each on 16 vCPUs (AMD EPYC)."]}